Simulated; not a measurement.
{"formula": "C2H18N8O8P2", "space_group": "P-1", "property": "electric field gradients and quadrupole couplings", "method": {"name": "r²SCAN+rVV10", "program": "dft", "known_error": "In our tests on 74 crystals, 83 quadrupole couplings of various elements lay typically 10% from the measured ones, and within 25% four times in five, though small ones can be far off."}, "notes": ["The gradients are for atoms at rest. Vzz is the tensor's principal value of largest size. A coupling is the size of eQVzz/h, for the isotope's tabulated quadrupole moment Q (Stone, IAEA, INDC(NDS)-0833, 2021). A site's number counts its element's sites in the structure's order.", "Our tests had no ²H, and no ¹⁴N in a molecule. Where water or a CH₃, NH₃ or NH₄ group turns, a measured coupling is an average, and can be far smaller.", "The remaining notes are on the crystal's structure and ground state.", "The gap in r²SCAN+rVV10 is typically 20 to 30% too narrow, by our tests."], "caution": "Some of these results are doubtful; see the notes after them.", "structure": {"cell": {"a": 6.736, "b": 6.649, "c": 7.363, "alpha": 84.74, "beta": 80.24, "gamma": 81.77}, "sites": [["C", "2i", 0.0567, 0.2425, 0.4457], ["H", "1a", 0, 0, 0], ["H", "1d", 0.5, 0, 0], ["H", "2i", 0.0752, 0.2329, 0.7211], ["H", "2i", 0.0888, 0.2382, 0.1655], ["H", "2i", 0.22, 0.7055, 0.6319], ["H", "2i", 0.221, 0.7159, 0.3945], ["H", "2i", 0.3142, 0.2156, 0.26], ["H", "2i", 0.4119, 0.3314, 0.6163], ["H", "2i", 0.4132, 0.086, 0.6369], ["H", "2i", 0.444, 0.488, 0.8447], ["P", "2i", 0.2874, 0.7487, 0.9995], ["O", "2i", 0.0572, 0.8239, 0.0336], ["O", "2i", 0.3086, 0.5829, 0.8544], ["O", "2i", 0.3624, 0.6537, 0.1741], ["O", "2i", 0.4071, 0.9213, 0.9067], ["N", "2i", 0.1536, 0.2425, 0.5897], ["N", "2i", 0.1608, 0.2318, 0.2765], ["N", "2i", 0.1454, 0.7494, 0.5231], ["N", "2i", 0.3668, 0.2147, 0.5606]], "relaxed_in": "r²SCAN+rVV10", "starting_structure": "a calculated one from the Materials Project"}, "values": {"sites": {"C": {"Vzz_1e21_V_per_m2": 2.71, "asymmetry": 0.11}, "H1": {"Vzz_1e21_V_per_m2": 0.52, "asymmetry": 0.41, "isotope": "2H", "quadrupole_coupling_size_MHz": 0.036, "highest_NQR_line_MHz": 0.031}, "H2": {"Vzz_1e21_V_per_m2": 0.49, "asymmetry": 0.51, "isotope": "2H", "quadrupole_coupling_size_MHz": 0.034, "highest_NQR_line_MHz": 0.03}, "H3": {"Vzz_1e21_V_per_m2": 3.02, "asymmetry": 0.25, "isotope": "2H", "quadrupole_coupling_size_MHz": 0.209, "highest_NQR_line_MHz": 0.17}, "H4": {"Vzz_1e21_V_per_m2": 3.34, "asymmetry": 0.19, "isotope": "2H", "quadrupole_coupling_size_MHz": 0.231, "highest_NQR_line_MHz": 0.184}, "H5": {"Vzz_1e21_V_per_m2": 3.27, "asymmetry": 0.19, "isotope": "2H", "quadrupole_coupling_size_MHz": 0.226, "highest_NQR_line_MHz": 0.18}, "H6": {"Vzz_1e21_V_per_m2": 2.91, "asymmetry": 0.23, "isotope": "2H", "quadrupole_coupling_size_MHz": 0.201, "highest_NQR_line_MHz": 0.162}, "H7": {"Vzz_1e21_V_per_m2": 3.48, "asymmetry": 0.16, "isotope": "2H", "quadrupole_coupling_size_MHz": 0.241, "highest_NQR_line_MHz": 0.19}, "H8": {"Vzz_1e21_V_per_m2": 3.6, "asymmetry": 0.16, "isotope": "2H", "quadrupole_coupling_size_MHz": 0.249, "highest_NQR_line_MHz": 0.197}, "H9": {"Vzz_1e21_V_per_m2": 3.31, "asymmetry": 0.19, "isotope": "2H", "quadrupole_coupling_size_MHz": 0.229, "highest_NQR_line_MHz": 0.182}, "H10": {"Vzz_1e21_V_per_m2": 1.95, "asymmetry": 0.2, "isotope": "2H", "quadrupole_coupling_size_MHz": 0.135, "highest_NQR_line_MHz": 0.108}, "P": {"Vzz_1e21_V_per_m2": 2.26, "asymmetry": 0.98}, "O1": {"Vzz_1e21_V_per_m2": 9.14, "asymmetry": 0.38, "isotope": "17O", "quadrupole_coupling_size_MHz": 5.66, "highest_NQR_line_MHz": 1.65}, "O2": {"Vzz_1e21_V_per_m2": 10.6, "asymmetry": 0.88, "isotope": "17O", "quadrupole_coupling_size_MHz": 6.57, "highest_NQR_line_MHz": 1.77}, "O3": {"Vzz_1e21_V_per_m2": 8.2, "asymmetry": 0.52, "isotope": "17O", "quadrupole_coupling_size_MHz": 5.08, "highest_NQR_line_MHz": 1.45}, "O4": {"Vzz_1e21_V_per_m2": 9.03, "asymmetry": 0.48, "isotope": "17O", "quadrupole_coupling_size_MHz": 5.59, "highest_NQR_line_MHz": 1.61}, "N1": {"Vzz_1e21_V_per_m2": -11.4, "asymmetry": 0.49, "Vzz_axis": "at 85° to the line to its nearest atom, an H", "isotope": "14N", "quadrupole_coupling_size_MHz": 5.63, "highest_NQR_line_MHz": 4.92}, "N2": {"Vzz_1e21_V_per_m2": -7.96, "asymmetry": 0.36, "Vzz_axis": "at 89° to the line to its nearest atom, an H", "isotope": "14N", "quadrupole_coupling_size_MHz": 3.93, "highest_NQR_line_MHz": 3.31}, "N3": {"Vzz_1e21_V_per_m2": -7.85, "asymmetry": 0.46, "Vzz_axis": "along b", "isotope": "14N", "quadrupole_coupling_size_MHz": 3.88, "highest_NQR_line_MHz": 3.35}, "N4": {"Vzz_1e21_V_per_m2": -12.0, "asymmetry": 0.78, "Vzz_axis": "at 62° to the line to its nearest atom, an H", "isotope": "14N", "quadrupole_coupling_size_MHz": 5.91, "highest_NQR_line_MHz": 5.59}}}, "ground_state": {"method": "r²SCAN+rVV10", "program": "dft", "energy_above_hull_meV_per_atom": 96, "magnetic_order": "none"}, "notes_on_the_results": {"notes": ["By Löwdin's projections, N1's p orbital along the axis of Vzz holds 1.67 electrons, and the two across it 1.17 each on average; N2's p orbital along the axis of Vzz holds 1.67 electrons, and the two across it 1.29 each on average; N4's p orbital along the axis of Vzz holds 1.78 electrons, and the two across it 1.17 each on average. These counts move charge from anions to cations, so they compare only between sites with like neighbours, and to about 0.03 electron. In our tests such counts followed large changes of a gradient, but not always those of about 10%.", "Where the asymmetry is near 1, Vzz's sign and axis say little."]}, "run_times": {"this_property": ["r²SCAN+rVV10 single point with electric field gradients (38 atoms, 140 k-points): 18 s on 16 vCPUs (AMD EPYC).", "r²SCAN+rVV10 single point (38 atoms, 140 k-points): 26 s on 16 vCPUs (AMD EPYC).", "Together these used 12 vCPU-minutes."]}}